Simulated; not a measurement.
{"formula": "Nd4Al2O9", "space_group": "P2_1/c", "property": "refractive index and optical absorption", "method": {"name": "r²SCAN by independent particles, moved to HSE06's gap, without excitons, local fields, phonons or spin–orbit coupling", "program": "our DFT code", "known_error": "We have no test with 4f electrons held in the core, and in our tests on 54 other crystals with direct gaps over 1.2 eV, it missed the refractive index measured below the gap by 3% on average."}, "notes": ["The 4f electrons of Nd are held in the core, so every transition from or to them is missing, and the real crystal can absorb light below these onsets.", "The remaining notes are on the crystal's structure and ground state.", "Nd is calculated as trivalent, with its 4f electrons held in the core, so their moment and levels are left out. Its PAW file is pslibrary's, regenerated with an added f projector that was set by agreement with VASP.", "The gap in r²SCAN is usually too narrow, but the 4f levels that are left out, above all Pr's and Tb's, can really lie inside a wide gap, and make the real one narrower still."], "values": {"refractive_index_at_long_wavelengths": 1.84, "electronic_permittivity": 3.4, "refractive_index_at_589_nm": 1.87, "refractive_index_at_589_nm_by_polarisation": {"along c": 1.86, "along b": 1.87, "perpendicular to the bc plane": 1.88}, "birefringence_at_long_wavelengths": 0.021, "birefringence_at_589_nm": 0.022, "abbe_number": 45, "onset_of_direct_absorption_at_1_per_μm_eV": 5.78, "onset_above_band_gap_eV": 0.2, "onset_of_direct_absorption_at_10_per_μm_eV": 6.47, "direct_absorption_at_589_nm_per_μm": 0, "efficiency_of_an_ideal_solar_cell_0.5_μm_thick_by_direct_absorption_percent": 0.0}, "structure": {"cell": {"a": 7.76, "b": 10.898, "c": 11.36, "beta": 109.46}, "sites": [["Nd", "4e", 0.0246, 0.1004, 0.289], ["Nd", "4e", 0.1662, 0.6248, 0.571], ["Nd", "4e", 0.3351, 0.1226, 0.9127], ["Nd", "4e", 0.473, 0.5846, 0.188], ["Al", "4e", 0.1518, 0.1905, 0.6199], ["Al", "4e", 0.2759, 0.6925, 0.8707], ["O", "4e", 0.0651, 0.7414, 0.8816], ["O", "4e", 0.0675, 0.0087, 0.8965], ["O", "4e", 0.1403, 0.2287, 0.4685], ["O", "4e", 0.2019, 0.0392, 0.6743], ["O", "4e", 0.268, 0.7226, 0.2366], ["O", "4e", 0.2819, 0.2201, 0.2472], ["O", "4e", 0.2819, 0.5374, 0.8343], ["O", "4e", 0.4188, 0.7348, 0.0187], ["O", "4e", 0.4238, 0.0037, 0.1068]], "relaxed_in": "r²SCAN", "starting_structure": "a calculated one from the Materials Project"}, "ground_state": {"method": "r²SCAN", "program": "our DFT code", "energy_above_hull_meV_per_atom": 23, "magnetic_order_without_4f_moments": "none"}, "notes_on_the_results": {"notes": ["Every transition is moved up by 0.98 eV, which makes the least direct gap 5.58 eV, as in HSE06. That is also its band gap.", "The transition across r²SCAN's least direct gap, at Γ, is forbidden or nearly so: its Kane energy 2|p|²/m is under 0.01 eV. The first transition at that point whose mean Kane energy is 1 eV or more lies 0.21 eV higher.", "Some polarisation reaches 1 per μm at 5.73 eV, and at 5.87 eV all of them do, a spread of 0.15 eV. The first polarisation lies at 28° from a and the last along b, 90° apart.", "Up to 13 eV, the mean ε₂, smoothed by 0.1 eV, has a peak of 5.5 at 9.9 eV.", "The onsets share the error of HSE06's gap. In our tests on crystals other than halides to which it gave 4 to 6 eV, HSE06 missed 14 measured band gaps by 0.4 eV on average, nearly always too narrow, and 28 edges of absorption by as much, either way."]}, "run_times": {"this_property": ["Our DFT code, HSE06 single point with band energies (60 atoms, 6 k-points, bands at 6 k-points): 8.3 min on 32 vCPUs (AMD EPYC).", "Our DFT code, r²SCAN single point with independent-particle optics (60 atoms, 24 k-points, 476 bands, k·p interpolation between the k-points): 2.3 min on 16 vCPUs (AMD EPYC).", "Our DFT code, r²SCAN single point with independent-particle optics (60 atoms, 24 k-points, 1 k-point for the optics, 196 empty bands): 51 s on 16 vCPUs (AMD EPYC).", "Together these used 5.3 vCPU-hours."]}}